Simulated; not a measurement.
{"formula": "SrMn(SeO4)2", "space_group": "R-3", "property": "lattice thermal conductivity", "of": {"temperature_K": 600}, "method": {"name": "the phonons' Boltzmann equation with three-phonon, four-phonon and isotope scattering but none by spins, and wave-like tunnelling between branches, on forces from r²SCAN+U", "program": "The DFT code, phono3py 4.13 and FourPhonon 1.3, with our own scripts for the force constants", "known_error": "In our tests near 300 K, some in PBEsol, crystals that were too anharmonic for this method or had imaginary modes came out at 0.3 to 4 times the measured value."}, "notes": ["The crystal is taken as perfectly ordered, and any mixing of its elements on one kind of site, as in a solid solution, would usually lower the conductivity, and greatly if their masses differ widely.", "The forces are those of the ferromagnetic state that was calculated, at 0 K. Heat that the spins carry is left out, and so is their scattering of phonons. That scattering would lower the lattice's part, above all where the spins are disordered. In our test at 300 K, MnF₂, MnO and MnTe, and NiO and Fe₂O₃ with a U, came out at 0.7 to 1.4 times their measured conductivities, but Cr₂O₃ at 3.4 times.", "An element's sites are numbered in the order in which the structure lists them.", "Wavevectors q are in the reciprocal axes of the conventional cell.", "The remaining notes are on the crystal's structure and ground state.", "In our tests on oxides of divalent Mn or Ni, the gap in r²SCAN with a U was mostly too narrow, by up to 1.8 eV.", "r²SCAN+U can choose the wrong magnetic order, or give one to a crystal that really has none."], "caution": "Some of these results are doubtful; see the notes after them.", "structure": {"cell": {"a": 5.021, "c": 21.846}, "sites": [["Sr", "3a", 0, 0, 0], ["Mn", "3b", 0, 0, 0.5], ["Se", "6c", 0, 0, 0.2483], ["O", "6c", 0, 0, 0.3237], ["O", "18f", 0.009, 0.3188, 0.7735]], "relaxed_in": "r²SCAN+U (U = 1.7 eV on Mn)", "starting_structure": "a calculated one from the Alexandria database"}, "values": {"conductivity_W_per_m_K": null}, "ground_state": {"method": "r²SCAN+U", "program": "dft", "energy_above_hull_meV_per_atom": 81, "magnetic_order": "ferromagnetic", "kind_of_order_is_decided_in_this_method": false}, "notes_on_the_results": {"notes": ["The conductivity isn't settled, since at 600 K the calculated widths of its phonons are on average 18.6% of their frequencies, counting none as over 100%, and we trust this perturbation theory only up to 8%. Without four-phonon scattering, whose calculated rates are unsure once they are so high, the mean width would be 9.5%. The fitted force constants give no imaginary phonon.", "The solution itself came to 0.81 W/(m K), as a mean over directions. That and the figures below may be far off, and count as no values. In our tests, crystals that were too anharmonic mostly came out at 0.4 to 0.9 times their measured conductivities, but CuI at 4 times. The force constants were fitted to the forces in 118 randomly displaced supercells, with Born charges found by perturbation theory with PBEsol+U, on the crystal as relaxed in that, with a U of 3.9 eV on Mn.", "By direction, the solution came to 0.80 W/(m K) in the plane of a and b, and 0.83 along c.", "The heat capacity is 2.85 MJ/(m³ K). In displacements as large as classical thermal motion's, the cubic forces are 22% of the harmonic ones. The strongest bonds set that figure, which says little of a loosely held atom. Over all the modes, most of which carry little heat, the phonons' widths are on average 18.6% of their frequencies, and would be 9.5% without four-phonon scattering. Four-phonon collisions make 35% of the scattering of those that carry the heat.", "Half of the heat is carried by phonons below 52 cm⁻¹, and nine tenths below 256, in a spectrum that reaches 910 and whose widest gap runs from 459 to 827. Half is carried by free paths of over 0.87 nm, in modes that hold 1.2% of the heat capacity. Half is carried by phonons that are faster than 2.1 km/s, and half by those that live longer than 0.43 ps. These medians follow whichever modes still carry the heat, so more scattering can raise them.", "By frequency, in steps of 50 cm⁻¹ from zero, the shares of the heat are 49, 17, 11, 8, 5, 2, 2, 2 and 3%, with 2% above 450. By branch, counted from the lowest at each wavevector, the first 6 carry 19, 22, 16, 3, 4 and 3%, and the other 30 together 33%.", "These are the 8 modes with the largest shares of the heat on this mesh of 729 wavevectors, each with its number of equivalent wavevectors, its frequency, speed and lifetime, and their joint share: branch 2 at q = (1/9, 0, 0), ×6, 23 cm⁻¹, 3.0 km/s, 3.0 ps, 4.7%; branch 3 at q = (1/9, 0, 0), ×6, 41 cm⁻¹, 4.6 km/s, 1.2 ps, 4.4%; branch 1 at q = (1/9, 0, 0), ×6, 21 cm⁻¹, 2.8 km/s, 2.5 ps, 3.3%; branch 3 at q = (0, 1/9, 1/3), ×6, 43 cm⁻¹, 4.2 km/s, 1.3 ps, 3.1%; branch 3 at q = (0, 0, 1/3), ×2, 20 cm⁻¹, 4.0 km/s, 5.3 ps, 2.6%; branch 3 at q = (1/9, 0, 1/3), ×6, 50 cm⁻¹, 4.7 km/s, 0.68 ps, 2.0%; branch 1 at q = (0, 1/9, 1/3), ×6, 26 cm⁻¹, 2.6 km/s, 2.1 ps, 2.0%; branch 2 at q = (0, 1/9, 1/3), ×6, 29 cm⁻¹, 2.9 km/s, 1.7 ps, 1.9%. The modes nearest Γ also stand for the longer waves that the mesh misses, so their shares, and those of the lowest frequencies, depend on the mesh. The four-phonon rates are sampled at random, so the lifetime and share of a mode that is scattered mostly that way can be far off.", "It would be 24% higher without four-phonon scattering, the same with one isotope of each element, and the same by relaxation times. Tunnelling between modes gives 68% of it, or 0.55 W/(m K), which is left out of the shares of the heat above. Our own correction for the longest sound waves, which phono3py's mesh samples poorly, gives 4% of the conductivity. In grains of 100 nm, whose walls scatter every phonon, it is 0.80 W/(m K), or 99% as much. That includes 0.55 W/(m K) of tunnelling, which was calculated again with the walls' scattering added to the modes' widths. Of the heat in those grains, tunnelling aside, half is carried below 55 cm⁻¹ and nine tenths below 260, and the lowest three branches carry 56%. With tunnelling, the conductivity within such a grain is 0.80 W/(m K) along a, 0.80 along b and 0.81 along c. Tunnelling isn't calculated again for the mean values without four-phonon scattering and with one isotope of each element, but is held at 0.55 W/(m K).", "By the fitted force constants, the lowest optical mode at Γ is 67 cm⁻¹, moving the atoms mostly perpendicular to c, with 50% of its kinetic energy on Sr and 40% on O (24% on O1 and 17% on O2); and the lowest mode of the waves that double the cell, at q = (0, 1/2, 1), is 45 cm⁻¹, with 36% of its kinetic energy on Sr, 26% on O (13% on O2 and 13% on O1), 25% on Se and 13% on Mn. A mode can be low because its atoms are heavy, so these shares needn't show which atom is held most loosely.", "At 600 K its phonons are strongly damped. Heat then also shifts their frequencies, which is left out, and can change the value by a third or more.", "A separate calculation of its harmonic spectrum, by frozen waves, found no imaginary mode at its own wavevectors.", "The remaining notes are on the crystal's structure and ground state.", "The magnetic order is undecided, since the lowest states are too close to rank with confidence.", "The gap depends on the order: in r²SCAN+U and on the same k-points, another state, with opposed spins and no net moment, has a gap that is 0.12 eV wider."]}, "run_times": {"this_property": ["Drawing of randomly displaced supercells: 2 s on 4 vCPUs (AMD EPYC).", "r²SCAN+U single point, 118 runs (spin-polarised): from 8 s (36 atoms, 2×2×2 k-mesh) to 30 s (60 atoms, 12 k-points) on 16 vCPUs, summing to 30 min.", "r²SCAN+U single point, 4 runs (36 atoms, 6 k-points, spin-polarised): 22 to 26 s each on 4 vCPUs (AMD EPYC), summing to 95 s.", "PBEsol+U single point, 2 runs (12 atoms, spin-polarised): 9 s (81 k-points) and 18 s (256 k-points) on 4 vCPUs (AMD EPYC).", "PBEsol+U relaxation (12 atoms, 81 k-points, spin-polarised, 6 steps): 18 s on 4 vCPUs (AMD EPYC).", "PBEsol+U single point with band energies (12 atoms, 256 k-points, bands at 68 k-points, spin-polarised): 11 s on 16 vCPUs (AMD EPYC).", "PBEsol+U single point with band energies, 2 runs (12 atoms, 256 k-points, spin-polarised): 19 s (bands at 25 k-points) and 20 s (bands at 15 k-points) on 4 vCPUs (AMD EPYC).", "PBEsol+U DFPT permittivity and Born charges with their ground state (12 atoms, 81 k-points, further k-points of its own for the field's response, spin-polarised): 20 s on 16 vCPUs (AMD EPYC).", "phono3py and FourPhonon, phonon Boltzmann transport with three-phonon scattering and randomly sampled four-phonon processes, after a fit of force constants to given forces (12 atoms, 729 three-phonon q-points): 4.4 min on 16 vCPUs (AMD EPYC).", "Together these used 9.5 vCPU-hours."]}}